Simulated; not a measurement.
{"formula": "Zr2CuGe4", "space_group": "Cmcm", "property": "optical response and colour of a metal", "method": {"name": "r²SCAN", "program": "dft", "known_error": "In our tests on 21 metals, its reflectance near 633 nm missed the measured one by 4 percentage points in the median, but by 19 to 28 in copper, TiN and AuAl₂, and in an earlier test by 38 in VN."}, "notes": ["The spectrum is that of independent particles, without local fields or spin–orbit coupling. The free electrons' damping isn't calculated, but taken as 0.1 eV. The transitions between bands are smeared by 0.1 eV, and their lifetimes, which would smooth peaks and dips, are left out.", "A reflectance is a flat surface's at normal incidence, and the colour is that of its mirror reflection in daylight. They and ε are means over polarisations. The film is free-standing and has that mean ε, and the sunlight is AM1.5G. The sphere is far smaller than the wavelength, and a value for a range is a mean over photon energy.", "The lowest plasmon is taken as the first energy at which ε₁ rises through zero with an ε₂ under 2, or under 5 if that zero is sharp. The strongest peak of energy loss can lie far higher. Over 8 eV ε₁ often grazes zero, so the plasmon can be many eV wide, and another zero could have counted. Its energy hasn't been tested against measurement."], "values": {"unscreened_plasma_energy_of_free_electrons_eV": 3.53, "least_unscreened_plasma_energy_over_polarisations_eV": 2.23, "polarisation_of_plasmon_and_onset": "along a", "lowest_plasmon_eV": 17.85, "interband_onset_eV": null, "reflectance_percent": {"450 nm": 51, "550 nm": 56, "633 nm": 57, "650 nm": 57}, "permittivity_at_633_nm": {"ε1": 3.6, "ε2": 27}, "interband_ε2": {"0.5 eV": 38, "0.75 eV": 40, "1 eV": 40, "1.25 eV": 33, "1.5 eV": 30, "2 eV": 26, "3 eV": 20, "5 eV": 12}, "colour_CIELAB": {"L*": 79, "a*": 0, "b*": 4, "C*": 4}, "sunlight_absorbed_by_an_opaque_piece_percent": 42, "daylight_through_a_10_nm_film_percent": 18, "width_of_hyperbolic_range_eV": 0.0, "absorption_of_a_small_sphere_in_water_um2_per_um3": {"400 to 700 nm": 11, "700 to 1350 nm": 4.0}, "mean_interband_ε2_from_800_to_2500_nm": 36}, "structure": {"cell": {"a": 3.798, "b": 33.625, "c": 3.776}, "sites": [["Zr", "4c", 0, 0.0479, 0.25], ["Zr", "4c", 0, 0.322, 0.25], ["Cu", "4c", 0, 0.7499, 0.25], ["Ge", "4c", 0, 0.2035, 0.25], ["Ge", "4c", 0, 0.4737, 0.25], ["Ge", "4c", 0, 0.6133, 0.25], ["Ge", "4c", 0, 0.8864, 0.25]], "relaxed_in": "r²SCAN", "starting_structure": "a calculated one from the Materials Project"}, "ground_state": {"method": "r²SCAN", "program": "dft", "energy_above_hull_meV_per_atom": 0, "magnetic_order": "none"}, "notes_on_the_results": {"notes": ["The free electrons' plasma energy is 3.53 eV (4.1 along a, 2.2 along b and 3.9 along c). The plasmon is given for light polarised along a, where the crystal conducts best. That polarisation's ε₁ first rises through zero at 0.67 eV, but with an ε₂ of 48 that is too damped to count as a plasmon. The lowest zero that is sharp, or has little loss, is the plasmon at 17.85 eV.", "Up to 8 eV, the mean ε₂ of the transitions between bands has a local peak of 46 at 0.9 eV. For light polarised along a, the ε₂ of the transitions between bands is already over 1 at 0.3 eV, the lowest energy that is looked at, so no onset is given. A clear window, in which it stays under 1 just above the plasmon, is looked for only where the plasmon lies under 5 eV.", "The absorption of a small sphere of it in water has no strong, clear peak between 0.5 and 5 eV, but rises to 44 μm² per μm³ by 5 eV. The sphere's plasmon needs ε₁ near −3.5 and a small ε₂.", "From 0.91 eV to 1.38 eV, ε₁ is negative for one polarisation and positive for another, and that is the widest of several such stretches. But to count as hyperbolic it has to be larger in size than ε₂ in both, and no such range is 0.05 eV wide. Within that stretch it comes nearest at 1.04 eV, where ε is −3.7 + 42i along a, 26 + 32i along b and −7.2 + 40i along c."]}, "run_times": {"this_property": ["r²SCAN single point with independent-particle optics (14 atoms, 252 k-points, 92 empty bands): 87 min on 4 vCPUs (Intel Xeon)."]}}